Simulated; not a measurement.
{"formula": "OsSi", "space_group": "P2_13", "property": "relaxed structure and ground state", "method": {"name": "r²SCANh", "program": "dft", "in_general": "The crystal is relaxed with density functional theory in a plane-wave PAW code, using r²SCANh, a hybrid of r²SCAN with a tenth of exact exchange, with spin. DFT starts from a learned potential's guess (PET-MAD or PET-OMat) where that lies near the starting structure, and from the starting structure too where the guess goes far. A few collinear magnetic orders are tried wherever a moment survives, and the relaxation keeps the starting symmetry unless such an order lowers it. All this is at 0 K, for perfectly ordered crystals, without zero-point energy, spin–orbit coupling, a Hubbard U or long-range dispersion forces. Here r²SCAN relaxes each crystal first and searches its magnetic orders. r²SCANh then relaxes it again on a coarser k-mesh, and its energy is corrected to the usual mesh by the change that r²SCAN shows between the two. That leaves an error of about 2 meV per atom in an insulator, and up to 20 in a metal. Where both functionals give a crystal no moments and a gap of over 0.15 eV, and r²SCAN shows that the coarser mesh displaces its structure, that is corrected in the same way."}, "values": {"volume_Å3_per_atom": 13.33, "density_g_per_cm3": 13.6, "formation_energy_eV_per_atom": -0.465, "band_gap_eV": 1.1, "least_direct_gap_eV": 1.16, "magnetic_order": "none"}, "structure": {"cell": {"a": 4.742}, "sites": [["Os", "4a", 0.126, 0.126, 0.126], ["Si", "4a", 0.4143, 0.4143, 0.4143]], "relaxed_in": "r²SCANh", "starting_structure": "a measured one from the Crystallography Open Database", "before_relaxation": {"space_group": "P2_13", "cell": {"a": 4.729}, "sites": [["Os", "4a", 0.11, 0.11, 0.11], ["Si", "4a", 0.41, 0.41, 0.41]]}}, "measured": ["Measured at an unlisted temperature: a = 4.729 Å (Korst et al., Journal of Physical Chemistry 61, 1541, 1957; COD 1527671). The relaxed volume is 0.8% larger. In the measured cell, the relaxed fractional coordinates put every atom within 0.14 Å of its measured place."], "notes_on_the_results": {"notes": ["Relaxed OsSi: space group P2_13, 8 atoms in the primitive cell, 13.33 Å³ per atom, 13.60 g/cm³", "Neighbours: Os has 7 Si (1 at 2.37, 3 at 2.41 and 3 at 2.76 Å) and 6 Os at 2.90 Å. Si has 7 Os (1 at 2.37, 3 at 2.41 and 3 at 2.76 Å). The shortest Si–Si distance is 2.95 Å.", "Formation energy: −0.465 eV per atom, from hcp Os (space group P6_3/mmc) and Si (space group Fd-3m).", "Magnetism: no moments. No lower state with moments came from a search in r²SCAN, or from a start with high spins in r²SCANh.", "r²SCAN had relaxed the crystal to 13.46 Å³ per atom.", "Band gap (r²SCANh): 1.10 eV, indirect, from a point near k = (0.29, 0, 0) to a point near k = (0.4, 0.04, 0). At their nearest, the two edges' k-points lie 0.15 Å⁻¹ apart. The least direct gap is 1.16 eV, at a point near k = (0.35, 0.03, 0). On this structure r²SCAN's gap is 0.62 eV, and its least direct gap is 0.68 eV. Here k is in the reciprocal axes of the conventional cell."]}, "run_times": {"this_calculation": ["r²SCAN single point, 4 runs (8 atoms): from 2 s (5×5×5 k-mesh) to 10 s (5×5×5 k-mesh, spin-polarised) on 4 vCPUs, summing to 25 s.", "r²SCAN relaxation (8 atoms, 250 k-points, 5 steps): 25 s on 4 vCPUs (Intel Xeon).", "r²SCANh single point, 4 runs (8 atoms): from 8 s (128 k-points) to 27 s (5×5×5 k-mesh, spin-polarised) on 16 vCPUs (AMD EPYC), summing to 69 s.", "r²SCANh relaxation (8 atoms, 5×5×5 k-mesh, 4 steps): 46 s on 16 vCPUs (AMD EPYC).", "r²SCAN single point with band energies, 3 runs (8 atoms, 250 k-points): from 5 s (bands at 14 k-points) to 10 s (bands at 15 k-points) on 4 vCPUs, summing to 25 s.", "r²SCANh single point with band energies (8 atoms, 128 k-points, bands at 3 k-points): 32 s on 16 vCPUs (AMD EPYC).", "Together these used 44 vCPU-minutes."]}}